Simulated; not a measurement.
{"reaction": "Os(PF3)5 → Os(PF3)4 + PF3", "what": "Loss of PF3 from pentakis(trifluorophosphine)osmium as a neutral molecule, in the gas", "ligands": {"PF3": "trifluorophosphine"}, "about": "Each species is calculated as one uncharged molecule in vacuum, in its lowest form found, whatever its form in a real solid, liquid or vapour. Molecules are chosen to fill series, and some have never been made.", "series": ["Loss of PF3 from M(PF3)5 as a neutral molecule, in the gas", "Loss of PF3 from Os(PF3)ₙ as a neutral molecule, in the gas"], "method": {"program": "The DFT code, in Gaussian basis sets, with all electrons and scalar relativity (X2C).", "structures": "Shapes, conformers and spins were searched with the learned potential OrbMol-v2. The lowest few of each spin were then relaxed in PBE0-D3(BJ), which also gave the harmonic vibrations. That used x2c-TZVPPall on C and H, and the energies' basis on other atoms.", "energies": "Single points on those structures, each with a search for lower electronic states, in x2c-TZVPPall (quadruple zeta from K on) with added diffuse functions, and with no counterpoise correction. Open shells are unrestricted, and so is a singlet where that lowers it. Each species has the spin that is lowest in ωB97M-V, which is the main method. ωB97M(2) is a double hybrid. Its second-order term can fail badly for a partly filled d shell, above all in the first row.", "CCSD(T)": "On restricted Hartree–Fock orbitals, in x2c-TZVPPall, plus MP2's change on going to x2c-QZVPPall with added diffuse functions. Hf to Hg instead have cc-pwCVTZ-PP and cc-pwCVQZ-PP, with core potentials. The valence is correlated, with any shells just under it, and the rest is frozen. It isn't extrapolated to a complete basis.", "thermal_terms": "An ideal gas at 1 bar, of rigid rotors with PBE0-D3(BJ)'s unscaled harmonic vibrations. The entropy of modes under about 100 cm⁻¹ is damped by Grimme's formula. Only one conformer counts, so entropies and free energies of floppy molecules are rough. All the methods share these terms, and the spin–orbit shift.", "charges_and_bond_orders": "Intrinsic charges and spin populations come from the DFT code's own form of intrinsic atomic orbitals, and bond orders are Wiberg–Mayer indices in similar orbitals.", "spin_orbit_coupling": "Its shift is that of self-consistent two-component PBE0, in a triple-zeta basis with spin–orbit core potentials on heavy atoms. A light degenerate radical has its first-order lowering instead, and a free F, Cl or Br atom has its hydride's shift plus that lowering (an atom's from the DFT code's built-in PBE atom)."}, "check_against_measurements": "On 25 measured binding enthalpies of neutral ligands (mostly CO on transition metals, and amines and ethers on group 13), ωB97M-V is off by a mean of 13 kJ/mol (12%), and misses the marks that were set beforehand. Its changes between like molecules are 52% off, and 23 of the 27 clear ones have the right sign. The other methods' mean errors are PBE0-D3(BJ) 14% (a miss), r²SCAN-D4 17% (a miss), ωB97M(2) 27% (a miss), CCSD(T) 9.9% on 18. CCSD(T)'s leaves out 2 cases with a free Cu atom or opposed spins, withheld by a rule made after this check showed that such values can be far off.", "check_of_the_search": "Of 139 random reactions that were searched again, with 2.5 times the effort and other random starts, 0 of 263 species and 2 of 32 saddles came out over 4 kJ/mol lower. The largest fall in a barrier was 41 kJ/mol (13%). The reaction enthalpies moved by a mean of 0.1 kJ/mol (0.04%). That leaves out 1 whose repeat hadn't ended.", "products_less_reactants": {"enthalpy_at_298_K_kJ_per_mol": {"ωB97M-V": 219.7, "PBE0-D3(BJ)": 221.3, "r²SCAN-D4": 215.2, "ωB97M(2)": 222.7, "CCSD(T)": 206.7}, "agreement": "The 5 values agree on its sign. They span 16 kJ/mol, or 7% of ωB97M-V's.", "its_parts_kJ_per_mol": {"ωB97M-V electronic energy": 228.4, "spin–orbit shift": -1.5, "PBE0-D3(BJ) zero-point energy": -7.1, "heating to 298 K": -0.1}, "PBE0-D3(BJ)_entropy_at_298_K_J_per_mol_K": 190, "ωB97M-V_Gibbs_energy_at_1_bar_kJ_per_mol": {"298 K": 163, "500 K": 122, "700 K": 83}, "D3(BJ)_dispersion's_part_of_PBE0's_value_kJ_per_mol": 27.8}, "the_broken_bond_in_PBE0-D3(BJ)": {"ligand": "PF3", "distances_Å": {"Os–P": 2.25}, "bond_order": 0.72, "relaxed_force_constant_N_per_m": 252, "ligand's_intrinsic_charge_e": 0.15, "ligand's_Bader_charge_e": 0.07, "electronic_energy_to_part_the_unrelaxed_fragments_kJ_per_mol": 293, "their_relaxation_afterwards_kJ_per_mol": {"the rest": -61, "the ligand": -3}}, "ceilings_on_the_rate": {"method": "A rough ceiling, as no path was searched: the equilibrium constant, times the rate at which the two products would rejoin if every collision of hard spheres 5 Å across did so, and at most kT/h. A barrier to rejoining, a change of spin or the need to line up makes the real rate lower, perhaps by powers of ten. It's the forward rate alone, in the high-pressure limit, so a small molecule at a reactor's pressure can be far slower, and a surface far faster. The rates aren't checked against measurements, and an error of 10 kJ/mol changes one 8-fold at 300 °C. The methods share their entropies, whose error can be tenfold too, and isn't in the spread.", "200 °C": {"log10_of_the_rate_per_s": {"ωB97M-V": -4.5, "PBE0-D3(BJ)": -4.6, "r²SCAN-D4": -4.0, "ωB97M(2)": -4.8, "CCSD(T)": -3.0}, "spread_across_methods_in_powers_of_ten": 1.8, "in_ωB97M-V": {"set_by": "the products' parting", "ΔH_kJ_per_mol": 217, "log10_of_the_prefactor_of_exp(−ΔH/RT)_per_s": 19.5}}, "300 °C": {"log10_of_the_rate_per_s": {"ωB97M-V": -0.2, "PBE0-D3(BJ)": -0.4, "r²SCAN-D4": 0.2, "ωB97M(2)": -0.5, "CCSD(T)": 1.0}, "spread_across_methods_in_powers_of_ten": 1.5, "in_ωB97M-V": {"set_by": "the products' parting", "ΔH_kJ_per_mol": 216, "log10_of_the_prefactor_of_exp(−ΔH/RT)_per_s": 19.5}}, "400 °C": {"log10_of_the_rate_per_s": {"ωB97M-V": 2.7, "PBE0-D3(BJ)": 2.6, "r²SCAN-D4": 3.1, "ωB97M(2)": 2.5, "CCSD(T)": 3.8}, "spread_across_methods_in_powers_of_ten": 1.2, "in_ωB97M-V": {"set_by": "the products' parting", "ΔH_kJ_per_mol": 215, "log10_of_the_prefactor_of_exp(−ΔH/RT)_per_s": 19.4}}}, "species": [{"species": "Os(PF3)5", "name": "pentakis(trifluorophosphine)osmium", "formula": "F15OsP5", "spin": "singlet", "spins_tried": ["singlet", "triplet"], "starts_relaxed": {"by the learned potential": 22, "by DFT, until clearly higher": 6}, "in_PBE0-D3(BJ)": {"bonds_to_the_centre": [{"ligand": "PF3", "count": 2, "distances_Å": {"Os–P": 2.25}, "bond_order": 0.72, "relaxed_force_constant_N_per_m": 252, "ligand's_intrinsic_charge_e": 0.15}, {"ligand": "PF3", "count": 3, "distances_Å": {"Os–P": 2.221}, "bond_order": 0.72, "relaxed_force_constant_N_per_m": 271, "ligand's_intrinsic_charge_e": 0.0}], "angles_degrees": {"P–Os–P": [90, 120, 180]}, "centre's_charge_e": {"intrinsic": -0.31, "Bader": -0.1}, "dipole_moment_D": 0.0, "highest_filled_level_eV": -7.51, "orbital_gap_eV": 6.7, "zero_point_energy_kJ_per_mol": 144.3, "entropy_at_298_K_J_per_mol_K": 699, "strongest_harmonic_infrared_bands_[cm⁻¹,km/mol]": [[517, 659], [862, 1026], [881, 362], [913, 1172], [933, 1194]], "atoms_Å": "Os 0.000 0.000 0.000; F 3.026 0.776 -1.035; P 1.982 1.062 0.074; F 2.894 0.861 1.310; F 2.004 2.611 0.019; F -2.261 -2.051 -1.228; P -1.983 -1.059 -0.071; F -3.279 -0.216 -0.171; F -2.389 -1.968 1.117; F 0.394 -3.257 0.040; P 1.041 -1.915 -0.428; F 2.480 -2.143 0.134; F 1.345 -2.359 -1.894; F 0.439 1.872 -2.657; P -0.639 1.308 -1.678; F -1.647 0.754 -2.735; F -1.374 2.660 -1.416; F 0.032 -0.305 3.297; P -0.399 0.602 2.101; F -1.874 0.826 2.563; F 0.220 1.928 2.644"}}, {"species": "Os(PF3)4", "name": "tetrakis(trifluorophosphine)osmium", "formula": "F12OsP4", "spin": "singlet", "spins_tried": ["singlet", "triplet"], "electronic_energies_of_other_low_spins_over_this_one_kJ_per_mol": {"triplet": {"ωB97M-V": 31.6, "PBE0-D3(BJ)": 29.9, "r²SCAN-D4": 26.0, "ωB97M(2)": 43.7}}, "starts_relaxed": {"by the learned potential": 22, "by DFT, until clearly higher": 7}, "in_PBE0-D3(BJ)": {"bonds_to_the_centre": [{"ligand": "PF3", "count": 2, "distances_Å": {"Os–P": 2.181}, "bond_order": 0.9, "relaxed_force_constant_N_per_m": 282, "ligand's_intrinsic_charge_e": 0.07}, {"ligand": "PF3", "count": 2, "distances_Å": {"Os–P": 2.237}, "bond_order": 0.78, "relaxed_force_constant_N_per_m": 236, "ligand's_intrinsic_charge_e": 0.14}], "angles_degrees": {"P–Os–P": [95, 126, 159]}, "centre's_charge_e": {"intrinsic": -0.41, "Bader": -0.04}, "dipole_moment_D": 1.18, "highest_filled_level_eV": -7.13, "orbital_gap_eV": 3.61, "zero_point_energy_kJ_per_mol": 114.7, "entropy_at_298_K_J_per_mol_K": 615, "strongest_harmonic_infrared_bands_[cm⁻¹,km/mol]": [[511, 288], [863, 589], [872, 382], [913, 993], [924, 592]], "atoms_Å": "Os 0.000 0.000 0.000; F -0.271 1.747 -2.651; P 0.030 0.298 -2.160; F 1.210 0.002 -3.145; F -1.081 -0.442 -2.965; F -0.567 -2.958 -1.465; P -0.417 -2.194 -0.120; F 0.757 -3.010 0.491; F -1.597 -2.876 0.626; F -2.208 1.901 1.290; P -1.681 0.434 1.319; F -1.748 0.237 2.871; F -3.020 -0.288 0.976; F 2.459 1.585 1.149; P 1.097 1.893 0.465; F 1.595 2.876 -0.630; F 0.564 2.961 1.460"}}, {"species": "PF3", "name": "phosphorus trifluoride", "formula": "F3P", "smiles": "FP(F)F", "spin": "singlet"}], "run_times": ["search over shapes, conformers and spins, with the learned potential OrbMol-v2, 3 runs (4 to 21 atoms): 13 to 113 s each on 4 vCPUs (AMD EPYC).", "PBE0-D3(BJ) relaxations and vibrations, in the DFT code, 2 runs (17 to 21 atoms): 3,911 to 8,530 s each on 16 vCPUs (AMD EPYC).", "single points in four functionals, with PBE0's charges and bond orders, in the DFT code, 3 runs (17 to 21 atoms): 227 to 369 s each on 16 vCPUs (AMD EPYC).", "PBE0-D3(BJ) relaxations and vibrations, in the DFT code (4 atoms): 23 s on 4 vCPUs (AMD EPYC).", "single points in four functionals, with PBE0's charges and bond orders, in the DFT code (4 atoms): 13 s on 4 vCPUs (AMD EPYC).", "PBE0 single points without and with spin–orbit coupling, in the DFT code (21 atoms): 40 s on 16 vCPUs (AMD EPYC).", "CCSD(T) in a triple-zeta basis, and MP2 in a quadruple-zeta one, in the DFT code, 2 runs (17 to 21 atoms): 68 to 152 s each on one H200.", "PBE0 single points without and with spin–orbit coupling, in the DFT code (17 atoms): 69 s on 8 vCPUs (AMD EPYC).", "PBE0 single points without and with spin–orbit coupling, in the DFT code (4 atoms): 4 s on 4 vCPUs (AMD EPYC).", "CCSD(T) in a triple-zeta basis, and MP2 in a quadruple-zeta one, in the DFT code (4 atoms): 8 s on 4 vCPUs (AMD EPYC).", "PBE0-D3(BJ) single points of the two unrelaxed fragments, in the DFT code (17 atoms): 144 s on 8 vCPUs (AMD EPYC)."]}